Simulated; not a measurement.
{"material": "amorphous Si₅₀B₃₁Ti₁₉ oxide", "family": "silicate glasses and oxynitrides", "design": {"base": "Si", "second": "B", "second_percent": 31, "third": "Ti", "third_percent": 19, "fourth": null, "fourth_percent": 0, "nitrogen": 0}, "nominal_atomic_percent": {"B": 10.9, "O": 64.85, "Si": 17.57, "Ti": 6.68}, "method": "One cell of this glass, which learned potentials quenched from the melt and DFT then relaxed. One cell's values scatter about the glass's. Springs kept the hot anions from pairing. So fast a quench leaves more disorder than a real glass has, and the composition may really crystallise or unmix. VASP then calculated the cells in r²SCAN+rVV10 at one k-point, without spin. A cell counts as relaxed if no force is over 0.15 eV/Å. A learned potential proposes how the ions follow a strain or a field, and directions in which it slides are pinned. That can leave one cell's modulus a fifth too high. The moduli are Voigt's averages, an upper bound. Neighbours are counted within 1.32 times the cation's usual distance to its three nearest anions, and their means are over the cations. The mean bond length averages each kind of bond's median. The formation energy is from the elements' crystals and molecules, whose runs had their own cutoff and k-meshes, with no correction. The electrons' responses are plain r²SCAN's. The spectrum is of independent electrons on a finer mesh, with the empty bands raised by HSE06's shift. Tauc's line is fitted where α is 30,000 to 200,000 per cm, and no gap is given where it ends well below the cells' lowest transitions. The index is at 633 nm, from ε∞ in a finite field, with that spectrum's dispersion.", "check_against_measurements": {"summary": "Against measurements on dense films and bulk glasses of oxides and oxynitrides, this method's mean error, and its root-mean-square error in a change, were: density 1% low and 5% (45 cases); Young's modulus 18% low and 21% (29 cases); index 1% high and 3% (34 cases); dielectric constant κ 3% low and 37% (76 cases); Tauc gap 13% low and 23% (31 cases, and 1 with no value). Over amorphous materials of all sorts, they were 1% high and 2% for 50 bond lengths, and 1% high and 13% for 53 coordination numbers. No formation energy or thermal conductivity was compared.", "properties": {"density": {"bar": "met", "least_change_taken_as_resolved": "12%"}, "Young's modulus": {"bar": "missed, with an error in a change of 21% (23% among films), against a bar of 11% and 64% for predicting no change", "least_change_taken_as_resolved": "26%"}, "refractive index": {"bar": "missed, with an error in a change of 4.1% among films, against a bar of 3.5% and 19% for predicting no change", "least_change_taken_as_resolved": "7%"}, "dielectric constant κ": {"bar": "missed, with an error in a change of 37% (45% among films), against a bar of 15% and 90% for predicting no change", "least_change_taken_as_resolved": "57%"}, "Tauc gap": {"bar": "missed, with an error in a change of 23%, against a bar of 9% and 39% for predicting no change", "least_change_taken_as_resolved": "26%"}, "mean bond length": {"bar": "missed, with an error in a change of 2.7% among films, against a bar of 2% and 22% for predicting no change", "least_change_taken_as_resolved": "4%"}, "mean coordination number": {"bar": "missed, with an error in a change of 13% (15% among films), against a bar of 10% and 69% for predicting no change", "least_change_taken_as_resolved": "17%"}}}, "atoms_in_the_cell": {"B": 12, "O": 66, "Si": 18, "Ti": 6}, "density_g_per_cm3": 2.292, "youngs_modulus_gpa": 48.903, "mean_coordination": 3.75, "mean_bond_length_angstrom": 1.592, "formation_energy_ev_per_atom": -2.888, "static_dielectric_constant": 4.765, "refractive_index": 1.579, "tauc_gap_ev": 5.105, "bulk_modulus_gpa": 31.467, "shear_modulus_gpa": 19.703, "electronic_dielectric_constant": 2.445, "hse06_gap_between_levels_at_gamma_ev": 4.972, "failures": [], "structure_from_the_learned_potential": {"cubic_cell_side_angstrom": 11.237, "positions_angstrom": {"B": [[9.422, 7.215, 0.622], [0.195, 10.497, 9.823], [9.303, 1.92, 1.173], [1.001, 4.753, 3.799], [6.587, 10.582, 11.177], [1.106, 4.366, 6.212], [0.004, 2.586, 2.558], [2.17, 0.758, 10.444], [10.09, 10.835, 1.669], [7.691, 5.811, 1.816], [3.487, 9.798, 9.949], [11.025, 8.69, 1.836]], "O": [[10.096, 7.702, 1.704], [3.054, 4.409, 9.528], [1.663, 4.748, 5.027], [5.501, 7.46, 7.999], [5.964, 9.759, 0.854], [3.354, 0.296, 1.718], [8.827, 3.865, 5.018], [5.355, 5.507, 9.817], [5.478, 7.54, 4.141], [4.011, 4.849, 0.698], [9.853, 6.104, 5.821], [4.209, 3.142, 6.137], [9.591, 10.601, 2.929], [10.904, 9.879, 1.134], [0.433, 7.825, 5.183], [5.975, 0.554, 10.919], [6.411, 5.361, 1.609], [3.752, 8.915, 10.949], [6.67, 9.089, 5.963], [7.27, 0.567, 2.821], [4.205, 5.505, 3.202], [7.327, 3.099, 3.05], [3.014, 1.979, 4.05], [0.834, 8.537, 2.668], [0.792, 5.97, 3.227], [2.784, 7.524, 4.022], [0.865, 5.966, 9.662], [2.59, 1.906, 11.028], [8.139, 10.236, 7.836], [8.138, 2.334, 0.606], [3.886, 0.461, 6.012], [6.393, 4.786, 4.787], [8.299, 5.529, 3.006], [2.757, 6.823, 8.274], [2.303, 10.554, 4.253], [9.046, 4.385, 7.627], [10.86, 7.628, 7.725], [3.488, 9.001, 6.087], [9.721, 0.646, 0.9], [8.052, 1.203, 9.257], [7.345, 9.283, 3.461], [8.305, 10.975, 5.214], [0.597, 1.353, 2.558], [1.693, 4.619, 7.398], [8.304, 6.459, 0.791], [4.168, 6.119, 5.858], [4.925, 10.091, 4.219], [7.612, 3.814, 9.714], [4.755, 7.35, 1.448], [9.869, 7.459, 10.591], [0.903, 0.415, 10.1], [10.037, 2.793, 1.927], [0.792, 9.256, 9.805], [6.179, 7.852, 10.487], [5.254, 2.066, 1.823], [11.115, 3.76, 6.196], [9.286, 8.695, 5.975], [7.718, 10.2, 10.511], [0.595, 3.617, 3.214], [6.383, 4.462, 7.5], [10.117, 10.632, 9.457], [5.12, 2.904, 10.489], [5.606, 1.749, 4.461], [3.598, 9.48, 8.659], [3.277, 11.135, 10.284], [7.66, 6.297, 8.856]], "Si": [[8.54, 10.897, 9.266], [4.853, 5.747, 1.735], [4.116, 6.685, 4.323], [8.115, 9.76, 6.305], [5.161, 8.442, 0.35], [6.181, 6.791, 9.296], [6.086, 8.985, 4.44], [9.708, 4.534, 6.176], [4.166, 1.839, 5.19], [3.618, 10.312, 5.176], [7.703, 4.734, 8.418], [6.315, 1.86, 3.018], [2.085, 5.418, 8.735], [8.137, 10.702, 3.611], [10.416, 7.576, 6.172], [4.393, 4.368, 10.427], [1.194, 7.444, 3.806], [7.719, 4.342, 3.958]], "Ti": [[7.082, 2.256, 10.402], [0.029, 7.588, 9.467], [2.234, 0.689, 3.061], [5.25, 4.622, 6.136], [3.855, 8.041, 7.575], [4.272, 1.292, 0.468]]}}, "structure_relaxed_by_dft": {"cubic_cell_side_angstrom": 11.275, "positions_angstrom": {"B": [[9.443, 7.245, 0.614], [0.184, 10.523, 9.879], [9.328, 1.932, 1.191], [1.01, 4.755, 3.817], [6.602, 10.606, 11.219], [1.115, 4.409, 6.242], [0.015, 2.587, 2.572], [2.172, 0.745, 10.503], [10.124, 10.883, 1.679], [7.709, 5.832, 1.818], [3.498, 9.827, 9.99], [11.06, 8.727, 1.837]], "O": [[10.11, 7.756, 1.693], [3.07, 4.432, 9.565], [1.676, 4.759, 5.048], [5.537, 7.481, 8.022], [5.977, 9.779, 0.858], [3.415, 0.289, 1.73], [8.857, 3.896, 5.035], [5.371, 5.518, 9.851], [5.488, 7.576, 4.159], [4.036, 4.849, 0.704], [9.85, 6.148, 5.852], [4.234, 3.153, 6.13], [9.612, 10.638, 2.934], [10.957, 9.934, 1.159], [0.415, 7.841, 5.182], [5.998, 0.554, 10.981], [6.426, 5.383, 1.616], [3.754, 8.946, 10.997], [6.695, 9.126, 5.98], [7.292, 0.564, 2.821], [4.223, 5.529, 3.213], [7.363, 3.104, 3.07], [3.038, 1.967, 4.033], [0.837, 8.544, 2.666], [0.796, 5.977, 3.246], [2.786, 7.538, 4.039], [0.899, 6.028, 9.691], [2.603, 1.894, 11.092], [8.171, 10.288, 7.859], [8.155, 2.348, 0.627], [3.916, 0.466, 6.011], [6.41, 4.798, 4.796], [8.315, 5.546, 3.013], [2.818, 6.84, 8.291], [2.329, 10.593, 4.255], [9.055, 4.408, 7.649], [10.915, 7.655, 7.735], [3.531, 9.038, 6.095], [9.735, 0.654, 0.914], [8.072, 1.196, 9.326], [7.366, 9.316, 3.47], [8.323, 11.013, 5.223], [0.62, 1.356, 2.54], [1.707, 4.664, 7.428], [8.324, 6.484, 0.793], [4.191, 6.138, 5.868], [4.951, 10.13, 4.223], [7.625, 3.812, 9.742], [4.761, 7.365, 1.45], [9.903, 7.482, 10.619], [0.898, 0.397, 10.177], [10.068, 2.792, 1.962], [0.784, 9.277, 9.843], [6.17, 7.874, 10.521], [5.292, 2.091, 1.814], [11.146, 3.832, 6.231], [9.315, 8.741, 6.002], [7.722, 10.215, 10.535], [0.613, 3.613, 3.233], [6.395, 4.492, 7.523], [10.137, 10.654, 9.522], [5.131, 2.905, 10.52], [5.627, 1.751, 4.454], [3.633, 9.496, 8.699], [3.276, 11.164, 10.317], [7.678, 6.307, 8.909]], "Si": [[8.563, 10.925, 9.307], [4.867, 5.763, 1.741], [4.13, 6.711, 4.336], [8.14, 9.805, 6.326], [5.163, 8.466, 0.358], [6.195, 6.807, 9.336], [6.108, 9.019, 4.454], [9.724, 4.574, 6.201], [4.19, 1.846, 5.184], [3.645, 10.35, 5.182], [7.715, 4.746, 8.452], [6.348, 1.866, 3.014], [2.112, 5.454, 8.766], [8.158, 10.737, 3.617], [10.441, 7.613, 6.187], [4.412, 4.376, 10.465], [1.195, 7.458, 3.814], [7.744, 4.357, 3.97]], "Ti": [[7.107, 2.26, 10.457], [0.017, 7.619, 9.49], [2.253, 0.677, 3.051], [5.269, 4.642, 6.149], [3.897, 8.081, 7.599], [4.3, 1.297, 0.48]]}}, "run_times": ["melt and quench on the learned potential PET-MAD-S 1.6 (with VASP's single points, to correct its pressure), 6 runs (97 to 102 atoms): 6,799 to 8,040 s each on 4 vCPUs (AMD EPYC).", "r²SCAN+rVV10 relaxation in VASP, 6 runs (97 to 102 atoms): 301 to 1,239 s each on 16 vCPUs (AMD EPYC, Intel Xeon).", "r²SCAN response to a field in VASP, 4 runs (97 to 102 atoms): 1,457 to 2,312 s each on 16 vCPUs (AMD EPYC).", "r²SCAN response to a field in VASP (again, by damped steps, as the Born charges had missed their sum rule), 4 runs (97 to 102 atoms): 1,161 to 2,677 s each on 16 vCPUs (AMD EPYC, Intel Xeon).", "r²SCAN+rVV10 force constants in VASP, 4 runs (97 to 102 atoms): 690 to 993 s each on 16 vCPUs (AMD EPYC, Intel Xeon).", "r²SCAN+rVV10 elastic constants in VASP, 6 runs (97 to 102 atoms): 778 to 1,354 s each on 16 vCPUs (AMD EPYC, Intel Xeon).", "HSE06 levels in VASP, 4 runs (97 to 102 atoms): 119 to 219 s each on 16 vCPUs (AMD EPYC).", "r²SCAN optical spectrum in VASP, 4 runs (97 to 102 atoms): 355 to 735 s each on 16 vCPUs (AMD EPYC, Intel Xeon)."]}